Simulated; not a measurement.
{"formula": "SrAl2TeO6", "space_group": "C2/c", "property": "relaxed structure and formation energy", "method": {"name": "r²SCAN", "program": "dft", "known_error": "On oxides and halides in our tests, it missed measured formation enthalpies by 0.07 eV per atom and volumes by 1% on average. Its competing phases and elements may have used any of our builds. Put on one zero, their energies agreed within 0.13 meV per atom in nine of ten, but about one magnetic run in fifty ended in another state."}, "notes": ["A learned potential took the relaxation's first steps, and DFT finished it. No distortion of lower symmetry was looked for, except any that an order of spins or orbitals brings, so the crystal may be unstable against one.", "The values with spin–orbit coupling rest on a further run, with no atom moved. All the others leave it out.", "The hull is built from a list of measured and predicted phases of these elements, in the same method. Most of those were relaxed by a learned potential and then loosely by DFT, which in a few left the potential's cell as it was.", "A label such as O1 counts that element's sites, in the structure's order.", "The formation energy is relative to fcc Sr (ferromagnetic in r²SCAN, unlike the real metal; the moments lower that metal by about 8 meV per Sr atom), fcc Al, trigonal Te and O₂ molecules.", "Our list of phases has no other structure of this formula, so none was compared.", "The gap in r²SCAN is typically 20 to 30% too narrow, by our tests."], "values": {"formation_energy_eV_per_atom": -2.661, "energy_above_hull_meV_per_atom": 50, "cohesive_energy_eV_per_atom": 5.49, "band_gap_eV": 3.81, "gap_is_direct": false, "least_direct_gap_eV": 3.86, "density_g_per_cm3": 4.35, "volume_Å3_per_atom": 13.94, "magnetic_order": "none", "formation_energy_with_spin_orbit_eV_per_atom": -2.655, "band_gap_with_spin_orbit_eV": 3.78, "least_direct_gap_with_spin_orbit_eV": 3.84, "dimensions_of_bonding": 3, "is_polar": false, "nearest_neighbours_Å": {"Al–O": 1.75, "Te–O": 1.89, "Sr–O": 2.49}, "neighbours": {"Sr": "8 O at 2.49 to 2.77 Å", "Al": "4 O at 1.75 to 1.80 Å [AlO₄ tetrahedron, angles 97 to 117°]", "Te": "4 O (2 at 1.89 and 2 at 2.06 Å)", "O1": "1 Al at 1.80 Å, 1 Te at 1.89 Å (Al–O–Te 140°) and 1 Sr at 2.49 Å", "O2": "1 Al at 1.75 Å, 1 Te at 2.06 Å (Al–O–Te 122°) and 1 Sr at 2.52 Å", "O3": "2 Al at 1.77 and 1.78 Å (147° apart) and 2 Sr at 2.65 and 2.77 Å"}, "shortest_distances_of_other_pairs_Å": {"Sr–Al": 3.29, "Al–Al": 3.4}, "lowest_mixture_of_other_formulas": [{"formula": "SrAl12O19", "space_group": "P6_3/mmc", "share_of_atoms": 0.533, "formation_energy_eV_per_atom": -3.321, "structure_is_from": "the Materials Project"}, {"formula": "Sr3Te4O11", "space_group": "P-1", "share_of_atoms": 0.3, "formation_energy_eV_per_atom": -1.963, "structure_is_from": "the Materials Project"}, {"formula": "SrTeO3", "space_group": "P2_1/c", "share_of_atoms": 0.167, "formation_energy_eV_per_atom": -2.106, "structure_is_from": "the Materials Project"}], "energy_above_that_mixture_meV_per_atom": 50}, "structure": {"cell": {"a": 10.398, "b": 9.767, "c": 5.727, "beta": 106.48}, "sites": [["Sr", "4e", 0, 0.158, 0.25], ["Al", "8f", 0.2162, 0.0935, 0.7994], ["Te", "4e", 0, 0.6308, 0.25], ["O", "8f", 0.115, 0.2388, 0.6688], ["O", "8f", 0.1169, 0.3524, 0.1063], ["O", "8f", 0.1682, 0.0147, 0.0392]], "relaxed_in": "r²SCAN", "before_relaxation": {"source": "a calculated one from the Alexandria database", "space_group": "C2/c", "cell": {"a": 10.553, "b": 9.776, "c": 5.802, "beta": 106.91}, "sites": [["Sr", "4e", 0, 0.1621, 0.25], ["Al", "8f", 0.2145, 0.0921, 0.7983], ["Te", "4e", 0, 0.6274, 0.25], ["O", "8f", 0.1156, 0.2407, 0.6702], ["O", "8f", 0.1171, 0.3591, 0.1098], ["O", "8f", 0.1652, 0.0143, 0.0357]]}}, "notes_on_the_results": {"notes": ["Through its 8 O, Sr shares edges with 2 Sr, 4 Al and 2 Te, and corners with 4 Al. Through its 4 O, Al shares edges with 2 Sr, and corners with 2 Sr, 2 Al (Al–O–Al 147°) and 2 Te. Through its 4 O, Te shares edges with 2 Sr, and corners with 4 Al.", "No moments survive from a start with parallel spins.", "The band gap is indirect, from the zone-boundary point k = (0.5, 0.5, 0) to a point near k = (0.64, 0, −0.01). The least direct gap lies at a point near k = (0.69, 0.05, 0.03). Here k is in the reciprocal axes of the conventional cell."]}, "run_times": {"relaxation_and_ground_state": ["The learned potential PET-MAD, first guess at the structure, which DFT may not use (20 atoms): 15 s on 4 vCPUs (AMD EPYC).", "r²SCAN single point, 2 runs (20 atoms): 9 s (24 k-points) and 18 s (36 k-points, spin-polarised) on 4 vCPUs (AMD EPYC).", "r²SCAN single point (20 atoms, 144 k-points): 10 s on 16 vCPUs (AMD EPYC).", "r²SCAN relaxation (20 atoms, 36 k-points, 6 steps): 12 s on 16 vCPUs (AMD EPYC).", "r²SCAN single point with band energies, 2 runs (20 atoms, 36 k-points): 12 s (bands at 92 k-points) and 13 s (bands at 69 k-points) on 16 vCPUs (AMD EPYC).", "r²SCAN single point with band energies (20 atoms, 36 k-points, bands at 17 k-points): 16 s on 4 vCPUs (AMD EPYC).", "r²SCAN+SOC single point with band energies (20 atoms, 24 k-points, bands at 13 k-points): 13 s on 16 vCPUs (AMD EPYC).", "Together these used 20 vCPU-minutes."]}}